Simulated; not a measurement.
{"formula": "CsRbCoBr4", "space_group": "P2_1/m", "property": "magnetic ordering temperature, exchange couplings and magnons", "method": {"name": "r²SCAN+U+rVV10 (U = 2.3 eV on Co) fit to collinear orders' energies, with a classical Monte Carlo", "program": "The DFT code and UppASD 6.0.2", "known_error": "On oxides and fluorides with a U it was mostly too low, and came within a quarter of the measured ordering temperature for 7 of 9 in our first test but only 1 of 11 in a second, where it gave 0.1 to 2 times the measured one, and it was far too high for a ferromagnetic iodide."}, "notes": ["These values belong to the calculated collinear order, which may well not be the real one, and another order would have others.", "The couplings are from the energies of collinear orders, with the relaxed crystal held. 15 runs were made, in cells of up to 28 atoms. The k-meshes have 12 to 24 points.", "The model leaves out anisotropy, which can hold a collinear order against a small gain.", "The Curie–Weiss temperature is much rougher than an ordering temperature, and can have the wrong sign where couplings compete.", "A coupling's neighbours are the number of such pairs that an atom of its first site has, on average.", "With the same couplings, quantum spins S would have mean-field and Curie–Weiss temperatures (S + 1)/S times as large as these classical ones.", "With a U the couplings and magnons may still be too strong. Classical spins order too low, which can hide that in the temperature.", "The remaining notes are on the crystal's structure and ground state.", "In our tests on five chlorides and bromides, the gap in r²SCAN with a U was up to 1.5 eV too narrow.", "r²SCAN+U+rVV10 can choose the wrong magnetic order, or give one to a crystal that really has none."], "caution": "Some of these results are doubtful; see the notes after them.", "values": {"neel_temperature_K": null, "mean_field_temperature_K": null, "curie_weiss_temperature_K": -8.2, "model_keeps_the_order": false, "magnon_bandwidth_meV": null, "mean_spins_with_what_they_induce_μB": {"Co": 3.0}, "chief_couplings": [{"pair": "Co–Co", "distance_Å": 6.3, "neighbours": 2, "spins": "half opposed", "J_meV": 0.01}, {"pair": "Co–Co", "distance_Å": 6.56, "neighbours": 2, "spins": "half opposed", "J_meV": -0.12}, {"pair": "Co–Co", "distance_Å": 6.87, "neighbours": 2, "spins": "opposed", "J_meV": -0.04}, {"pair": "Co–Co", "distance_Å": 6.92, "neighbours": 2, "spins": "half opposed", "J_meV": -0.22}, {"pair": "Co–Co", "distance_Å": 7.49, "neighbours": 2, "spins": "opposed", "J_meV": -0.69}, {"pair": "Co–Co", "distance_Å": 9.34, "neighbours": 2, "spins": "half opposed", "J_meV": -0.01}]}, "structure": {"cell": {"a": 6.875, "b": 7.491, "c": 10.297, "beta": 111.71}, "sites": [["Cs", "2e", 0.164, 0.25, 0.4021], ["Rb", "2e", 0.3031, 0.25, 0.9703], ["Co", "2e", 0.6718, 0.25, 0.781], ["Br", "2e", 0.8493, 0.25, 0.0342], ["Br", "2e", 0.9022, 0.25, 0.6541], ["Br", "4f", 0.4501, -0.0088, 0.7224]], "relaxed_in": "r²SCAN+U+rVV10 (U = 2.3 eV on Co)", "starting_structure": "a calculated one from the Alexandria database"}, "ground_state": {"method": "r²SCAN+U+rVV10", "program": "dft", "energy_above_hull_meV_per_atom": 0, "magnetic_order": "antiferromagnetic"}, "notes_on_the_results": {"notes": ["They are fitted to E = −Σ J e·e over pairs of unit vectors, so a positive J favours parallel spins. There are 6 couplings, out to 9.3 Å, which take in those of longer bonds. The fit misses the energies by 0.01 meV per spin, where those energies span 1.8 meV per spin.", "All of one atom's couplings add up to: Co +1.46 meV. In such a sum each counts as positive where it favours this order. In the model, parallel spins lie 1.8 meV per spin above this order, with the structure held.", "Cooled in UppASD, the model ends in a spiral or canted state, 0.02 meV per spin below this order. That gain is 2.5% of the cooled state's energy. In that state the Co–Co pairs at 6.92 Å that are parallel in this order have a mean cosine of −0.03, and the Co–Co pairs at 6.92 Å that are opposed in this order have a mean cosine of −0.14.", "In a classical Monte Carlo (UppASD) the cooled state orders at 1.6 K, against 5.6 K in mean field. Since that state isn't the collinear order that was calculated, neither of its temperatures is given as a value. In one direction its order has next to no stiffness, since its layers or chains are hardly coupled or since couplings cancel, and a lone layer or chain of such spins never quite orders. So the Monte Carlo's figure is only an estimate: the temperature at which the order spreads across the finite sample that was simulated, or across one of its layers. Whether and where the real crystal orders would depend on its anisotropy and on quantum fluctuations, which are left out."]}, "run_times": {"this_property": ["r²SCAN+U+rVV10 single point, 13 runs (28 atoms, 12 k-points, spin-polarised): 11 to 24 s each on 16 vCPUs, summing to 4.0 min.", "r²SCAN+U+rVV10 single point, 2 runs (14 atoms, 24 k-points, spin-polarised): 28 to 39 s each on 4 vCPUs (Intel Xeon).", "UppASD, classical Heisenberg Monte Carlo temperature scan with the model's ground state (4 spins and 24 couplings per cell, supercells of some thousands of spins): 2.4 min on 16 vCPUs (AMD EPYC).", "Together these used 1.8 vCPU-hours."]}}